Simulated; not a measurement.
{"formula": "La2O2(CO3)", "space_group": "Cmcm", "property": "elastic stiffness", "method": {"name": "r²SCAN, from the stresses under strains of about 1% with the atoms relaxed, at 0 K", "program": "dft", "known_error": "In our tests of r²SCAN on semiconductors and insulators without moments, the bulk modulus was typically 6% from the measured one (167 crystals), and the shear modulus 4%, mostly too high (57)."}, "notes": ["The constants are the independent ones, in Voigt's notation, with x along a and y in the plane of a and b.", "The first three moduli are a polycrystal's, as Hill's means of Reuss's and Voigt's bounds, and they give the sound speeds and the Debye temperature. The hydrostatic bulk modulus is a single crystal's, in the limit of zero pressure. The minimum conductivity is Cahill's estimate of what vibrations alone would carry in the same solid fully disordered, at high temperature, and isn't the crystal's.", "An elastically stable crystal can still have unstable vibrations.", "The remaining notes are on the crystal's structure and ground state.", "The gap in r²SCAN is typically 20 to 30% too narrow, by our tests."], "structure": {"cell": {"a": 4.017, "b": 7.178, "c": 15.992}, "sites": [["La", "8f", 0, 0.1657, 0.0953], ["C", "4c", 0, 0.4273, 0.25], ["O", "4c", 0, 0.2497, 0.25], ["O", "8f", 0, 0.1652, 0.5569], ["O", "8f", 0, 0.4872, 0.679]], "relaxed_in": "r²SCAN", "starting_structure": "a guess, made by putting other elements into another crystal's structure, and relaxing or resizing it with learned potentials"}, "values": {"bulk_modulus_GPa": 115, "shear_modulus_GPa": 44.6, "young_modulus_GPa": 118, "poisson_ratio": 0.33, "elastically_stable": true, "elastic_constants_GPa": {"C11": 156, "C12": 82.1, "C13": 78.7, "C22": 153, "C23": 92.7, "C33": 244, "C44": 70.1, "C55": 38.4, "C66": 28.7}, "density_g_per_cm3": 5.33, "hydrostatic_bulk_modulus_GPa": 113, "bulk_modulus_bounds_GPa": [113, 118], "shear_modulus_bounds_GPa": [41.8, 47.4], "universal_anisotropy_index": 0.71, "bulk_over_shear_modulus": 2.58, "young_moduli_along_x_y_z_GPa": [107, 96.5, 180], "linear_compressibilities_along_x_y_z_per_TPa": [3.75, 3.61, 1.52], "longitudinal_sound_speed_km_per_s": 5.72, "transverse_sound_speed_km_per_s": 2.89, "mean_sound_speed_km_per_s": 3.24, "debye_temperature_K": 397, "minimum_lattice_thermal_conductivity_W_per_m_K": 1.1}, "ground_state": {"method": "r²SCAN", "program": "dft", "energy_above_hull_meV_per_atom": 22, "magnetic_order": "none"}, "notes_on_the_results": {"notes": ["The remaining notes are on the crystal's structure and ground state.", "The crystal lies 22 meV per atom above another structure of this formula, one from the Materials Project in space group C2/c."]}, "run_times": {"this_property": ["r²SCAN relaxation in a fixed cell for the elastic constants, 7 runs (16 atoms, 96 k-points): from 8 s (2 steps) to 21 s (6 steps) on 16 vCPUs (AMD EPYC), summing to 1.8 min."]}}